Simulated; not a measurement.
{"formula": "Nb4MoS8", "space_group": "P6_3/mmc", "property": "magnetic moments under pressure", "method": {"name": "r²SCAN, from cells of slightly less and more volume with the shape and atoms relaxed, at 0 K", "program": "dft", "known_error": "In our tests of r²SCAN on three strongly magnetic metals, the net moment's fall with pressure was within 12% of the measured one in two of them, but three times too small in YFe₂, and in 29 crystals whose d ln m/d ln V was 1 or more, another meta-GGA found no magnetic order in half, and typically differed by a factor of two in the rest."}, "notes": ["The remaining notes are on the crystal's structure and ground state.", "r²SCAN can give a metal moments that are too large, or that the real one lacks, and can choose the wrong order."], "structure": {"cell": {"a": 6.693, "c": 12.328}, "sites": [["Nb", "2b", 0, 0, 0.25], ["Nb", "6h", 0.4937, 0.9874, 0.25], ["Mo", "2a", 0, 0, 0], ["S", "4f", "1/3", "2/3", 0.1204], ["S", "12k", 0.1672, 0.3344, 0.6236]], "relaxed_in": "r²SCAN", "starting_structure": "a guess, made by putting other elements into another crystal's structure, and relaxing or resizing it with learned potentials"}, "values": {"log_moment_slope_with_log_volume": 1.62, "hydrostatic_bulk_modulus_GPa": 91.6}, "ground_state": {"method": "r²SCAN", "program": "dft", "energy_above_hull_meV_per_atom": 9, "magnetic_order": "antiferromagnetic"}, "notes_on_the_results": {"notes": ["With 2% less and more volume (steps of 0.02 in ln V), and the shape and atoms relaxed, in the same magnetic order, the pressure changes by +1.93 and −1.74 GPa, which is a bulk modulus of 91.6 GPa. Each 1% of volume changes a by 0.27% and c by 0.47%.", "The integral of the spin density's size, which is 0.20 μB per atom, changes by −3.16% when squeezed and by +3.33% when stretched, so d ln m/d ln V is 1.62."]}, "run_times": {"this_property": ["r²SCAN relaxation in a fixed cell, 6 runs (52 atoms, 90 k-points, spin-polarised): from 82 s (3 steps) to 4.0 min (4 steps) on 16 vCPUs (Intel Xeon), summing to 15 min."]}}